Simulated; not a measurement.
{"formula": "Cs5P5Se12", "space_group": "P-4", "property": "relaxed structure and ground state", "method": {"name": "vdW-DF3-opt2", "program": "VASP 6.6.1", "in_general": "The crystal is relaxed with density functional theory in VASP, a plane-wave PAW code, using vdW-DF3-opt2, a nonlocal van der Waals functional, with spin. DFT starts from a learned potential's guess (PET-MAD or PET-OMat) where that lies near the starting structure, and from the starting structure too where the guess goes far. A few collinear magnetic orders are tried wherever a moment survives, and the relaxation keeps the starting symmetry unless such an order lowers it. All this is at 0 K, for perfectly ordered crystals, without zero-point energy, spin–orbit coupling or a Hubbard U. VASP gives the energies, forces and stresses, and our own optimiser moves the atoms and the cell, with the stress corrected for the finite cutoff."}, "values": {"volume_Å3_per_atom": 32.29, "density_g_per_cm3": 4.13, "formation_energy_eV_per_atom": -0.616, "band_gap_eV": 1.23, "least_direct_gap_eV": 1.35, "magnetic_order": "none"}, "structure": {"cell": {"a": 13.754, "c": 7.509}, "sites": [["Cs", "2e", 0, 0, 0.2482], ["Cs", "4h", 0.0287, 0.3232, 0.254], ["Cs", "4h", 0.3208, 0.3455, 0.7339], ["P", "2g", 0, 0.5, 0.7526], ["P", "4h", 0.1157, 0.7458, 0.7474], ["P", "4h", 0.2039, 0.6053, 0.7367], ["Se", "4h", 0.0361, 0.3127, 0.7497], ["Se", "4h", 0.1327, 0.5196, 0.9652], ["Se", "4h", 0.1537, 0.8247, 0.5036], ["Se", "4h", 0.1555, 0.8194, 0.9953], ["Se", "4h", 0.1594, 0.5286, 0.4931], ["Se", "4h", 0.3572, 0.628, 0.7757]], "relaxed_in": "vdW-DF3-opt2", "starting_structure": "a measured one from the Crystallography Open Database", "before_relaxation": {"space_group": "P-4", "cell": {"a": 13.968, "c": 7.546}, "sites": [["Cs", "2e", 0, 0, 0.2477], ["Cs", "4h", 0.0355, 0.324, 0.2544], ["Cs", "4h", 0.3124, 0.3453, 0.7288], ["P", "2g", 0, 0.5, 0.754], ["P", "4h", 0.1125, 0.7436, 0.7463], ["P", "4h", 0.1994, 0.6076, 0.7322], ["Se", "4h", 0.0355, 0.3129, 0.7479], ["Se", "4h", 0.1275, 0.5222, 0.9526], ["Se", "4h", 0.1473, 0.822, 0.5089], ["Se", "4h", 0.1492, 0.8144, 0.991], ["Se", "4h", 0.1651, 0.5356, 0.4867], ["Se", "4h", 0.3466, 0.6302, 0.7868]]}}, "measured": ["Measured at 292 K: a = 13.968 Å and c = 7.546 Å (Chung et al., Chemical Communications, 2007; COD 7102351). The relaxed volume is 3.5% smaller. In the measured cell, the relaxed fractional coordinates put every atom within 0.18 Å of its measured place."], "notes_on_the_results": {"notes": ["Relaxed Cs₅P₅Se₁₂: space group P-4, 44 atoms in the primitive cell, 32.29 Å³ per atom, 4.13 g/cm³", "Neighbours: Cs1 has 8 Se at 3.71 to 3.79 Å, 2 Cs at 3.73 and 3.78 Å and 2 P at 3.84 Å [2 more Se at 4.33 Å]. Cs2 has 10 Se at 3.58 to 3.80 Å. Cs3 has 11 Se at 3.71 to 4.45 Å. P1 has 4 Se (2 at 2.44 and 2 at 2.62 Å). P2 has 3 Se (2 at 2.19 and 1 at 2.24 Å), 1 P at 2.28 Å and 1 Cs at 3.84 Å. P3 has 3 Se (1 at 2.15, 1 at 2.20 and 1 at 2.30 Å) and 1 P at 2.28 Å. Se1 has 2 P at 2.24 and 2.62 Å (100° apart) and 3 Cs (1 at 3.73, 1 at 3.79 and 1 at 3.94 Å). Se2 has 2 P at 2.30 and 2.44 Å (84° apart) and 4 Cs at 3.75 to 4.30 Å. Se3 and Se4 have 1 P at 2.19 Å and 5 Cs at 3.58 to 3.83 Å. Se5 has 1 P at 2.20 Å and 4 Cs at 3.71 to 3.81 Å. Se6 has 1 P at 2.15 Å and 4 Cs (3 at 3.75 to 3.93 and 1 at 4.45 Å).", "Formation energy: −0.616 eV per atom, from bcc Cs (space group Im-3m), black P (space group Cmce; measured enthalpies usually start from red P or else from white P, which lies higher) and trigonal Se (space group P3_121).", "Magnetism: no moments survive from a start with parallel spins.", "Band gap (vdW-DF3-opt2): 1.23 eV, indirect, from Γ to M. The least direct gap is 1.35 eV, at a point near k = (0.4, 0.09, 0). Here k is in the reciprocal axes of the conventional cell."]}, "run_times": {"this_calculation": ["The learned potential PET-MAD, first guess at the structure, which DFT may not use (44 atoms): 14 s on 4 vCPUs (AMD EPYC).", "VASP, vdW-DF3-opt2 single point, 2 runs (44 atoms): 4.4 min (16 k-points) and 5.4 min (4 k-points, spin-polarised, light settings) on 32 vCPUs (AMD EPYC).", "The learned potential PET-OMat, finite-difference Hessian to precondition DFT's relaxation (44 atoms): 12 s on 4 vCPUs (AMD EPYC).", "VASP, vdW-DF3-opt2 relaxation (44 atoms, 4 k-points, 5 steps): 16 min on 32 vCPUs (AMD EPYC).", "VASP, vdW-DF3-opt2 single point with band energies (44 atoms, 8 k-points, bands at 137 k-points): 30 min on 32 vCPUs (AMD EPYC).", "Together these used 30 vCPU-hours."]}}